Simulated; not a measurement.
{"formula": "SiO2", "space_group": "P-1", "property": "electric field gradients and quadrupole couplings", "method": {"name": "r²SCAN", "program": "dft", "known_error": "In our tests on 74 crystals, 83 quadrupole couplings of various elements lay typically 10% from the measured ones, and within 25% four times in five, though small ones can be far off."}, "notes": ["The gradients are for atoms at rest. Vzz is the tensor's principal value of largest size. A coupling is the size of eQVzz/h, for the isotope's tabulated quadrupole moment Q (Stone, IAEA, INDC(NDS)-0833, 2021). A site's number counts its element's sites in the structure's order.", "The remaining notes are on the crystal's structure and ground state.", "The gap in r²SCAN is typically 20 to 30% too narrow, by our tests."], "caution": "Some of these results are doubtful; see the notes after them.", "structure": {"cell": {"a": 5.032, "b": 12.697, "c": 14.832, "alpha": 103.11, "beta": 91.11, "gamma": 100.7}, "sites": [["Si", "2i", 0.1125, 0.097, 0.1444], ["Si", "2i", 0.1384, 0.1469, 0.9427], ["Si", "2i", 0.2225, 0.5282, 0.3913], ["Si", "2i", 0.2284, 0.5822, 0.8704], ["Si", "2i", 0.2994, 0.7154, 0.0724], ["Si", "2i", 0.3289, 0.7824, 0.7717], ["Si", "2i", 0.341, 0.5578, 0.1988], ["Si", "2i", 0.3392, 0.6112, 0.5965], ["O", "2i", 0.0174, 0.7586, 0.0744], ["O", "2i", 0.0179, 0.0318, 0.8704], ["O", "2i", 0.0524, 0.8291, 0.7829], ["O", "2i", 0.0946, 0.4584, 0.1505], ["O", "2i", 0.0992, 0.5223, 0.6245], ["O", "2i", 0.1011, 0.1331, 0.0473], ["O", "2i", 0.2873, 0.6168, 0.49], ["O", "2i", 0.2972, 0.617, 0.9812], ["O", "2i", 0.3173, 0.5885, 0.3098], ["O", "2i", 0.3343, 0.6674, 0.1625], ["O", "2i", 0.331, 0.6876, 0.828], ["O", "2i", 0.3533, 0.7319, 0.6627], ["O", "2i", 0.3768, 0.427, 0.3903], ["O", "2i", 0.3778, 0.4828, 0.8253], ["O", "2i", 0.4203, 0.1178, 0.1867], ["O", "2i", 0.4558, 0.1826, 0.9276]], "relaxed_in": "r²SCAN", "starting_structure": "a calculated one from the Materials Project"}, "values": {"sites": {"Si1": {"Vzz_1e21_V_per_m2": 0.94, "asymmetry": 0.54}, "Si2": {"Vzz_1e21_V_per_m2": 0.71, "asymmetry": 0.77}, "Si3": {"Vzz_1e21_V_per_m2": -1.15, "asymmetry": 0.73}, "Si4": {"Vzz_1e21_V_per_m2": 0.42, "asymmetry": 0.98}, "Si5": {"Vzz_1e21_V_per_m2": -0.53, "asymmetry": 0.71}, "Si6": {"Vzz_1e21_V_per_m2": 1.16, "asymmetry": 0.41}, "Si7": {"Vzz_1e21_V_per_m2": 0.89, "asymmetry": 0.77}, "Si8": {"Vzz_1e21_V_per_m2": -1.18, "asymmetry": 0.75}, "O1": {"Vzz_1e21_V_per_m2": 9.32, "asymmetry": 0.16, "Vzz_axis": "at 16° to its shortest bond (to Si)", "isotope": "17O", "quadrupole_coupling_size_MHz": 5.77, "highest_NQR_line_MHz": 1.72}, "O2": {"Vzz_1e21_V_per_m2": 9.35, "asymmetry": 0.1, "Vzz_axis": "at 16° to its shortest bond (to Si)", "isotope": "17O", "quadrupole_coupling_size_MHz": 5.79, "highest_NQR_line_MHz": 1.73}, "O3": {"Vzz_1e21_V_per_m2": 9.0, "asymmetry": 0.18, "Vzz_axis": "at 18° to its shortest bond (to Si)", "isotope": "17O", "quadrupole_coupling_size_MHz": 5.57, "highest_NQR_line_MHz": 1.66}, "O4": {"Vzz_1e21_V_per_m2": 9.14, "asymmetry": 0.15, "Vzz_axis": "at 17° to its shortest bond (to Si)", "isotope": "17O", "quadrupole_coupling_size_MHz": 5.66, "highest_NQR_line_MHz": 1.69}, "O5": {"Vzz_1e21_V_per_m2": 8.98, "asymmetry": 0.17, "Vzz_axis": "at 18° to its shortest bond (to Si)", "isotope": "17O", "quadrupole_coupling_size_MHz": 5.56, "highest_NQR_line_MHz": 1.66}, "O6": {"Vzz_1e21_V_per_m2": 9.71, "asymmetry": 0.05, "Vzz_axis": "towards a neighbouring Si", "isotope": "17O", "quadrupole_coupling_size_MHz": 6.01, "highest_NQR_line_MHz": 1.8}, "O7": {"Vzz_1e21_V_per_m2": 8.75, "asymmetry": 0.27, "Vzz_axis": "at 22° to its shortest bond (to Si)", "isotope": "17O", "quadrupole_coupling_size_MHz": 5.42, "highest_NQR_line_MHz": 1.6}, "O8": {"Vzz_1e21_V_per_m2": 9.0, "asymmetry": 0.21, "Vzz_axis": "at 18° to its shortest bond (to Si)", "isotope": "17O", "quadrupole_coupling_size_MHz": 5.57, "highest_NQR_line_MHz": 1.66}, "O9": {"Vzz_1e21_V_per_m2": 9.0, "asymmetry": 0.24, "Vzz_axis": "at 21° to its shortest bond (to Si)", "isotope": "17O", "quadrupole_coupling_size_MHz": 5.57, "highest_NQR_line_MHz": 1.65}, "O10": {"Vzz_1e21_V_per_m2": 9.31, "asymmetry": 0.14, "Vzz_axis": "at 17° to its shortest bond (to Si)", "isotope": "17O", "quadrupole_coupling_size_MHz": 5.76, "highest_NQR_line_MHz": 1.72}, "O11": {"Vzz_1e21_V_per_m2": 9.61, "asymmetry": 0.05, "Vzz_axis": "towards a neighbouring Si", "isotope": "17O", "quadrupole_coupling_size_MHz": 5.95, "highest_NQR_line_MHz": 1.78}, "O12": {"Vzz_1e21_V_per_m2": 8.9, "asymmetry": 0.26, "Vzz_axis": "at 22° to its shortest bond (to Si)", "isotope": "17O", "quadrupole_coupling_size_MHz": 5.51, "highest_NQR_line_MHz": 1.63}, "O13": {"Vzz_1e21_V_per_m2": 9.03, "asymmetry": 0.11, "Vzz_axis": "at 16° to its shortest bond (to Si)", "isotope": "17O", "quadrupole_coupling_size_MHz": 5.59, "highest_NQR_line_MHz": 1.67}, "O14": {"Vzz_1e21_V_per_m2": 9.43, "asymmetry": 0.14, "Vzz_axis": "at 16° to its shortest bond (to Si)", "isotope": "17O", "quadrupole_coupling_size_MHz": 5.84, "highest_NQR_line_MHz": 1.74}, "O15": {"Vzz_1e21_V_per_m2": 8.93, "asymmetry": 0.2, "Vzz_axis": "at 20° to its shortest bond (to Si)", "isotope": "17O", "quadrupole_coupling_size_MHz": 5.53, "highest_NQR_line_MHz": 1.64}, "O16": {"Vzz_1e21_V_per_m2": 9.21, "asymmetry": 0.17, "Vzz_axis": "at 17° to its shortest bond (to Si)", "isotope": "17O", "quadrupole_coupling_size_MHz": 5.7, "highest_NQR_line_MHz": 1.7}}}, "ground_state": {"method": "r²SCAN", "program": "dft", "energy_above_hull_meV_per_atom": 16, "magnetic_order": "none"}, "notes_on_the_results": {"notes": ["By Löwdin's projections, O11's p orbital along the axis of Vzz holds 1.60 electrons, and the two across it 1.82 each on average; O14's p orbital along the axis of Vzz holds 1.59 electrons, and the two across it 1.82 each on average; O6's p orbital along the axis of Vzz holds 1.60 electrons, and the two across it 1.83 each on average. These counts move charge from anions to cations, so they compare only between sites with like neighbours, and to about 0.03 electron. In our tests such counts followed large changes of a gradient, but not always those of about 10%.", "Where the asymmetry is near 1, Vzz's sign and axis say little.", "The remaining notes are on the crystal's structure and ground state.", "The crystal lies 16 meV per atom above another structure of this formula, a measured one (COD 9005017) in space group P3_221."]}, "run_times": {"this_property": ["r²SCAN single point with electric field gradients (48 atoms, 48 k-points): 23 s on 16 vCPUs (AMD EPYC).", "r²SCAN single point (48 atoms, 48 k-points): 42 s on 16 vCPUs (AMD EPYC).", "Together these used 17 vCPU-minutes."]}}